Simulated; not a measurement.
{"material": "amorphous Ta₉₃Lu₇ oxide", "nominal_atomic_percent": {"Lu": 2.04, "O": 70.85, "Ta": 27.11}, "how_its_cells_were_made": "The learned potential PET-MAD-S 1.6 cooled 6 melts of about 103 atoms (starting temperature 4100 to 4500 K) at 90 to 99 K/ps, with its pressure corrected to DFT's, to 45% of their starting temperature, and then to 300 K in a few ps. VASP, in r²SCAN+rVV10 without spin, then relaxed each glass's atoms and volume at 0 K. Springs kept the hot anions from pairing. So fast a quench leaves more disorder than a real glass has, and the composition may really crystallise or unmix.", "cell": "Number 4 of 6. One cell's values scatter about the glass's.", "atoms_in_the_cell": {"Lu": 2, "O": 73, "Ta": 28}, "structure": {"method": "A learned potential's quench, last relaxed in r²SCAN+rVV10 by our DFT code.", "cubic_cell_side_angstrom": 11.304, "positions_angstrom": {"Lu": [[5.46, 4.18, 3.71], [5.83, 9.22, 10.84]], "O": [[3.42, 9.96, 6.67], [9.63, 8.79, 4.82], [10.14, 4.67, 3.58], [2.62, 2.95, 7.19], [9.91, 2.4, 10.67], [1.45, 5.52, 7.62], [1.21, 2.04, 1.14], [4.99, 1.2, 7.33], [0.96, 9.69, 8.29], [0.49, 8.46, 10.85], [6.13, 10.26, 6.55], [5.4, 2.45, 10.17], [4.64, 10.23, 9.13], [6.79, 0.23, 9.92], [8.09, 7.9, 7.17], [7.7, 3.97, 3.62], [9.59, 2.69, 5.49], [8.74, 4.32, 0.76], [1.1, 9.93, 5.41], [7.83, 8.49, 10.72], [4.94, 7.72, 6.09], [3.05, 3.18, 0.05], [2.95, 7.26, 10.84], [4.4, 8.62, 3.13], [4.49, 0.91, 1.14], [0.15, 7.01, 4.08], [1.98, 7.94, 1.8], [5.46, 11.01, 3.85], [6.28, 2.8, 2.09], [5.25, 2.22, 5.03], [9.82, 2.27, 2.71], [2.09, 7.28, 5.75], [0.01, 1.87, 7.17], [7.72, 3.67, 9.57], [9.58, 10.74, 10.68], [0.75, 0.11, 10.34], [2.74, 11.12, 3.11], [9.22, 6.14, 9.86], [6.74, 6.05, 9.24], [10.39, 4.11, 8.47], [0.24, 1.12, 4.33], [7.81, 0.24, 4.27], [6.16, 8.34, 8.78], [5.39, 7.41, 0.54], [3.96, 5.12, 9.27], [8.92, 9.44, 2.28], [6.32, 10.24, 1.53], [0.98, 5.94, 10.1], [11.28, 7.81, 6.87], [8.97, 1.34, 8.58], [8.73, 6.92, 3.18], [0.44, 4.24, 5.74], [6.7, 5.98, 4.75], [9.73, 8.83, 8.8], [9.72, 6.03, 5.88], [0.49, 4.84, 1.07], [3.29, 1.01, 9.82], [4.22, 4.58, 5.42], [4.73, 6.19, 3.03], [5.6, 3.8, 7.76], [5.58, 4.53, 0.16], [1.35, 3.47, 3.45], [6.89, 8.64, 4.07], [7.98, 1.42, 0.89], [3.91, 9.49, 0.82], [0.08, 9.77, 2.73], [9.69, 10.72, 6.68], [2.75, 5.65, 1.38], [1.19, 2.99, 9.47], [10.7, 7.21, 1.42], [3.86, 3.5, 2.38], [3.15, 7.89, 8.14], [7.57, 1.44, 6.45]], "Ta": [[8.61, 0.95, 10.45], [4.35, 3.16, 6.55], [1.72, 1.69, 10.64], [8.27, 3.02, 1.96], [9.5, 1.28, 6.83], [0.77, 3.57, 7.66], [9.62, 8.79, 6.66], [5.05, 0.8, 9.15], [4.99, 9.07, 7.49], [1.05, 10.86, 3.84], [10.89, 3.02, 4.13], [5.48, 7.43, 4.34], [4.83, 2.84, 0.8], [4.38, 10.65, 2.19], [5.84, 4.51, 9.58], [0.47, 6.22, 5.77], [1.94, 3.8, 1.69], [9.37, 4.21, 10.1], [2.6, 6.35, 9.2], [6.25, 0.59, 5.49], [7.41, 10.13, 3.06], [11.14, 9.76, 9.84], [8.09, 7.54, 9.22], [8.64, 5.57, 4.38], [1.09, 6.71, 0.61], [3.86, 7.37, 1.55], [10.29, 8.14, 2.96], [1.91, 8.87, 6.84]]}}, "density": {"method": "The volume that VASP's r²SCAN+rVV10 gave after the learned potential's quench.", "known_error": "It was 4% from the measured density (root mean square) in 45 oxide glasses and dense films.", "g_per_cm3": 7.57}, "thermal_conductivity": {"method": "Calculated by the harmonic theory of Allen and Feldman, in r²SCAN+rVV10 without spin, by our plane-wave PAW DFT code. That relaxed the cell's atoms again at its volume, to 0.003 eV/Å, and found its force constants by perturbation theory, at 500 eV and Γ. They were interpolated to 4×4×4 wavevectors, with the long-ranged forces of the Born charges. A mode's diffusivity sums its couplings to the others by the heat flux, and we gave that sum's delta function a Gaussian's standard deviation of 1.1 meV, which is four spacings of the lower half of the modes. The modes have Bose–Einstein statistics, and the structure is frozen at every temperature. Anharmonicity, the long free paths of sound waves, any electrons' heat and a film's interfaces are left out.", "known_error": "It usually reads low, and it failed its check on films. For about 55 bulk oxide glasses at room temperature, it gave a median 0.8 of the measured value, and 0.65 to 1.1 for eight in ten. About a quarter of those were measured as diffusivities, which we multiplied by our own heat capacities. For 19 oxide and nitride films the median was 0.8 too, but that range was 0.5 to 1.6, and it predicted the changes between one laboratory's films no better than assuming none. In–Zn and In–Ga–Zn oxides read 0.45 to 0.75, and no oxide of Hf or Zr could be checked. Other temperatures are nearly unchecked, and the cold values can be much lower still, as Si₃N₄'s was at 100 K.", "at_300_k_w_per_m_k": 0.643, "along_x_y_and_z_at_300_k_w_per_m_k": [0.641, 0.676, 0.612], "by_temperature_w_per_m_k": {"100 K": 0.347, "150 K": 0.458, "200 K": 0.539, "250 K": 0.598, "300 K": 0.643, "400 K": 0.703, "500 K": 0.738, "600 K": 0.76}}, "dielectric_response": {"method": "Perturbation theory in r²SCAN+rVV10 by our DFT code, on a shifted 2×2×2 mesh, with the ions' part from the harmonic modes at Γ. One soft mode can dominate that part in a cell.", "known_error": "These weren't themselves checked against measurements. In 356 oxide cells both constants were a median 2% above those of a method in VASP, whose static constant erred by about 25% against measured oxides. That one was 1.6 to 1.8 times too high for five of nine films with much La or Zr, and only 0.4 to 0.6 of the four highest measured constants, those of Nb₂O₅, SrTa₂O₆, LaLuO₃ and a bismuth borate.", "electronic_dielectric_constant": 4.2, "static_dielectric_constant": 17.6, "mean_born_charges_e": {"Lu": 3.99, "O": -2.45, "Ta": 6.1}}, "run_times": ["r²SCAN+rVV10 relaxation, perturbation theory with a field and Allen–Feldman sums in our DFT code (103 atoms): 471 s on 16 vCPUs (AMD EPYC)."]}